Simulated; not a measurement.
{"material": "amorphous SiO₂/largely crystalline HfO₂ with an oxide layer of 50% Pa and 50% Ti, at 3.6×10¹⁴ cations/cm²", "family": "thinner and thicker dipole layers between amorphous silica and largely crystalline hafnia", "design": {"dopant": "Pa", "codopant": "Ti", "share": 50, "cations": 4}, "added_cations_1e14_per_cm2": {"Pa": 1.81, "Ti": 1.81}, "method": "Learned potentials made this structure. NEP89 quenched the two films, and PET-MAD relaxed them, and then, with every mass set to 25 u, melted the middle of the stack at 5000 K, held it at 3200 K for 4.5 ps, cooled it to 1400 K in 9 ps and then to 100 K, and relaxed it. r²SCAN at 500 eV (PAW, Γ point, dipole correction) then relaxed it for up to 12 steps, towards 0.12 eV/Å. Atoms tagged 0 stayed where the potentials put them, and those tagged 2 moved as one body. The undoped stacks' and crystalline oxides' values were calculated beforehand in the DFT code, with the same PAW files. A threshold shift is the vacuum step of a blank, which is the same stack with a layer of HfO₂, less this stack's. The blank's layer has as many cations as this one. What HSE06 adds to the blank is taken from a blank with eight. No cell was tested for whether bonds still join the silica to the hafnia.", "check_against_measurements": "At this dose the method failed its check. With La, Al and Y, mean shifts from the blank were 0.165 V off, where predicting no shift gives 0.166, though the three came out in the measured order. From the stack with no layer, which wasn't the check's zero, they were 0.05 V off. The measured values were interpolated or scaled from other doses, and the other elements and quantities are unchecked at this one. No measured shift was compared for Pa. Measured with Ti alone, in other stacks: about +0.25 V for 1 nm of its oxide (Maeng et al., Applied Physics Letters 96, 082905, 2010).", "limits": "There is no silicon channel, gate metal or fixed charge, and the layer was put at the interface by hand. The potentials have no explicit long-range electrostatics. PET-MAD's energies favour large dipoles more than r²SCAN's do, so it probably exaggerates differences between layers. The slab's free faces can set its gap. The melt's height is fixed by an assumed volume for each oxide, which the added thickness mostly repeats.", "note": "This is one small glass. Its step scatters from glass to glass by 0.6 to 1.2 V, depending on the layer, so only the mean of many is a prediction. A state's shares are as the DFT code divides it among the atoms, and another division would give other shares.", "zero_of_the_shifts": "The blank only adds HfO₂ to HfO₂, which should shift nothing, yet its vacuum step lies 0.21 ± 0.05 V from that of the stack with no layer, for an unknown cause. So the zero of these shifts is unsure by about that much, and those from the blank were mostly more negative than the measured ones. This layer's mean shift is negative from the blank and positive from the stack with no layer, so the calculation doesn't show which way it moves a threshold.", "threshold_shift_of_all_cells_V": {"mean": -0.113, "standard_error": 0.058, "cells": 128, "mean_from_the_stack_with_no_layer": 0.1}, "r2SCAN": {"vacuum_step_hafnia_less_silica_eV": -1.692, "slab_gap_eV": 3.379, "highest_filled_state_shares": {"Si": 0.01, "O": 0.93, "Hf": 0.02, "Ti": 0.0, "Pa": 0.04}, "lowest_empty_state_shares": {"Si": 0.0, "O": 0.11, "Hf": 0.01, "Ti": 0.0, "Pa": 0.87}, "threshold_shift_V": 0.16, "largest_force_left_eV_per_angstrom": 0.119, "dopants": {"Pa": {"effective_coordination_number": 5.38, "oxygen_bond_angstrom": 2.178, "share_of_its_oxygens_on_Si": 0.3, "share_of_its_oxygens_on_Hf": 0.7}, "Ti": {"effective_coordination_number": 4.17, "oxygen_bond_angstrom": 1.869, "share_of_its_oxygens_on_Si": 0.3, "share_of_its_oxygens_on_Hf": 0.7}}, "Si_O_Si_bridges": 42, "oxygens_on_one_Si": 12, "O_O_bonds": 0}, "structure_from_the_learned_potentials": {"cell_angstrom": [10.5, 10.5, 28.0], "elements": "Si O O Si O O O O O O O O O O Si O O O O Si O Si O Si O O O Si O O Si O Si Si O O O O O Si O O Si Si Si Si Si O O O O O O Si Si O O O Si Si Si Si O O O O O O Si Si O O O O Hf O O Hf Hf O O Hf O O O O O Hf Hf O O Hf Hf O O Hf O O O O O Hf O O O Hf Hf Hf O O Hf O O O Hf O O O O O O O O Hf O Hf Hf Hf Hf O O O O O O O O Hf Hf Hf Hf O O O O O O Ti Pa Ti O O O O O Pa O", "tags": "1001111100110100100000001010110110011001000101000001100100111100111110012212212222211111122211212111212122211212122211221122112121112212122211111111111111111", "positions_angstrom": [[5.057, 4.896, 9.865], [6.033, 1.217, 6.384], [3.886, 8.082, 8.699], [8.965, 9.645, 16.131], [8.644, 2.507, 11.42], [9.974, 6.8, 15.046], [9.996, 0.779, 9.82], [6.243, 3.92, 10.473], [4.447, 2.524, 8.11], [1.002, 2.716, 5.347], [9.05, 2.989, 15.291], [6.327, 1.414, 10.714], [8.086, 0.843, 8.069], [1.351, 7.744, 9.784], [3.244, 1.565, 8.64], [6.092, 9.52, 7.916], [1.044, 6.574, 12.124], [9.304, 9.105, 8.118], [6.905, 5.936, 6.112], [1.547, 9.244, 5.95], [5.449, 5.414, 8.362], [9.769, 4.477, 8.579], [0.288, 3.91, 7.479], [2.596, 6.413, 6.074], [8.163, 9.164, 14.767], [10.462, 9.365, 5.671], [7.9, 9.849, 10.375], [6.982, 0.121, 7.086], [4.596, 7.351, 15.127], [3.482, 4.349, 9.998], [2.14, 1.703, 5.962], [9.441, 7.414, 11.226], [5.018, 6.628, 12.288], [4.805, 9.402, 8.887], [7.857, 9.764, 6.017], [9.05, 3.192, 9.145], [1.648, 8.422, 13.993], [8.753, 5.523, 7.889], [1.642, 5.239, 5.476], [2.384, 3.328, 10.758], [5.622, 3.816, 6.211], [9.032, 7.354, 6.055], [8.516, 5.862, 6.325], [6.516, 10.345, 11.12], [4.952, 2.414, 6.559], [9.81, 2.334, 10.295], [9.152, 8.893, 6.483], [4.192, 6.049, 6.054], [2.104, 0.169, 5.41], [2.278, 7.878, 5.368], [9.487, 4.816, 5.464], [2.93, 1.886, 10.186], [0.018, 9.802, 15.622], [5.515, 5.344, 6.727], [2.284, 7.912, 8.451], [5.304, 9.507, 10.422], [2.138, 6.531, 7.628], [2.01, 1.713, 7.598], [8.847, 10.338, 9.131], [1.442, 9.042, 15.499], [0.316, 6.783, 10.623], [7.007, 2.758, 11.338], [3.814, 0.082, 8.478], [1.738, 9.137, 7.554], [0.004, 5.448, 9.737], [6.249, 7.564, 12.779], [5.176, 6.252, 10.736], [6.395, 10.337, 12.743], [2.18, 7.08, 13.192], [0.465, 4.179, 5.889], [3.65, 2.209, 5.612], [4.94, 5.19, 13.124], [7.228, 10.066, 22.587], [1.98, 3.055, 22.604], [7.292, 8.088, 18.49], [1.98, 10.059, 22.592], [4.423, 6.552, 22.653], [2.105, 8.517, 18.557], [5.852, 3.055, 21.113], [9.667, 3.058, 22.65], [7.227, 3.062, 22.58], [0.607, 10.06, 21.12], [9.669, 6.562, 22.644], [3.968, 2.343, 13.712], [6.276, 4.783, 16.865], [9.016, 8.392, 17.208], [3.098, 2.787, 18.091], [4.834, 3.346, 17.119], [7.101, 1.309, 18.381], [1.98, 6.562, 22.603], [4.423, 3.05, 22.648], [0.609, 3.061, 21.129], [3.356, 6.363, 16.169], [1.43, 7.706, 16.57], [9.992, 4.809, 20.835], [4.589, 9.818, 17.092], [2.016, 8.307, 20.641], [1.052, 6.603, 18.884], [0.785, 4.744, 16.995], [0.74, 10.008, 18.96], [7.264, 8.309, 20.636], [10.095, 6.518, 17.149], [9.99, 8.311, 20.829], [6.053, 3.169, 18.936], [2.019, 4.812, 20.648], [8.522, 8.31, 22.218], [3.272, 1.302, 22.226], [6.174, 8.476, 14.666], [3.77, 7.925, 17.652], [7.266, 4.817, 20.631], [1.747, 1.273, 18.441], [4.423, 10.052, 22.651], [6.105, 2.682, 15.465], [9.669, 10.06, 22.643], [8.519, 1.31, 22.215], [7.263, 1.31, 20.629], [5.191, 10.234, 15.105], [8.798, 4.992, 16.777], [9.991, 1.313, 20.831], [4.736, 1.303, 20.829], [0.567, 1.782, 16.9], [3.801, 4.314, 15.577], [4.741, 4.806, 20.838], [3.272, 8.302, 22.226], [8.5, 2.899, 18.172], [7.477, 4.838, 18.474], [8.519, 4.809, 22.218], [5.624, 1.409, 13.983], [5.853, 10.056, 21.118], [0.745, 3.02, 19.1], [3.259, 10.288, 18.612], [8.719, 6.499, 18.715], [2.016, 1.314, 20.641], [4.739, 8.303, 20.835], [6.189, 6.52, 19.002], [7.229, 6.561, 22.597], [0.759, 3.037, 10.53], [0.61, 6.56, 21.126], [5.858, 6.556, 21.123], [3.275, 4.803, 22.231], [2.017, 4.557, 18.575], [2.631, 9.917, 16.128], [3.575, 7.391, 12.439], [2.42, 3.834, 12.277], [5.34, 1.269, 17.388], [6.313, 9.949, 18.981], [6.269, 8.572, 16.8], [9.908, 3.152, 16.88], [8.937, 7.135, 13.352], [3.55, 4.141, 13.711], [6.68, 2.851, 12.931], [3.718, 5.255, 17.855], [8.626, 5.124, 13.151], [2.4, 5.892, 14.286], [8.254, 0.346, 16.974], [7.492, 4.405, 14.883], [7.3, 6.55, 14.861]]}, "structure_after_r2SCAN": {"cell_angstrom": [10.5, 10.5, 28.0], "elements": "Si O O Si O O O O O O O O O O Si O O O O Si O Si O Si O O O Si O O Si O Si Si O O O O O Si O O Si Si Si Si Si O O O O O O Si Si O O O Si Si Si Si O O O O O O Si Si O O O O Hf O O Hf Hf O O Hf O O O O O Hf Hf O O Hf Hf O O Hf O O O O O Hf O O O Hf Hf Hf O O Hf O O O Hf O O O O O O O O Hf O Hf Hf Hf Hf O O O O O O O O Hf Hf Hf Hf O O O O O O Ti Pa Ti O O O O O Pa O", "tags": "1001111100110100100000001010110110011001000101000001100100111100111110012212212222211111122211212111212122211212122211221122112121112212122211111111111111111", "positions_angstrom": [[5.059, 4.804, 9.82], [6.033, 1.217, 6.384], [3.886, 8.082, 8.699], [9.029, 9.283, 15.997], [8.626, 2.402, 11.371], [10.042, 6.505, 14.894], [10.029, 0.765, 9.768], [6.227, 3.794, 10.417], [4.447, 2.524, 8.11], [1.002, 2.716, 5.347], [9.069, 2.635, 15.104], [6.324, 1.292, 10.666], [8.086, 0.843, 8.069], [1.367, 7.741, 9.788], [3.244, 1.565, 8.64], [6.092, 9.52, 7.916], [1.113, 6.396, 12.043], [9.304, 9.105, 8.118], [6.905, 5.936, 6.112], [1.547, 9.244, 5.95], [5.449, 5.414, 8.362], [9.769, 4.477, 8.579], [0.288, 3.91, 7.479], [2.596, 6.413, 6.074], [8.237, 8.806, 14.627], [10.462, 9.365, 5.671], [7.953, 9.781, 10.334], [6.982, 0.121, 7.086], [4.65, 7.057, 14.991], [3.467, 4.311, 9.983], [2.14, 1.703, 5.962], [9.502, 7.347, 11.216], [5.076, 6.431, 12.244], [4.805, 9.402, 8.887], [7.857, 9.764, 6.017], [9.034, 3.196, 9.136], [1.754, 8.211, 13.902], [8.753, 5.523, 7.889], [1.642, 5.239, 5.476], [2.365, 3.282, 10.724], [5.622, 3.816, 6.211], [9.032, 7.354, 6.055], [8.516, 5.862, 6.325], [6.567, 10.231, 11.062], [4.952, 2.414, 6.559], [9.807, 2.307, 10.253], [9.152, 8.893, 6.483], [4.192, 6.049, 6.054], [2.104, 0.169, 5.41], [2.278, 7.878, 5.368], [9.487, 4.816, 5.464], [2.923, 1.845, 10.188], [0.064, 9.482, 15.497], [5.515, 5.344, 6.727], [2.284, 7.912, 8.451], [5.324, 9.418, 10.416], [2.138, 6.531, 7.628], [2.01, 1.713, 7.598], [8.867, 10.334, 9.104], [1.496, 8.748, 15.413], [0.373, 6.73, 10.592], [6.993, 2.639, 11.28], [3.814, 0.082, 8.478], [1.738, 9.137, 7.554], [0.044, 5.417, 9.703], [6.344, 7.343, 12.704], [5.244, 6.145, 10.687], [6.505, 10.163, 12.678], [2.244, 6.852, 13.125], [0.465, 4.179, 5.889], [3.65, 2.209, 5.612], [5.006, 4.966, 13.024], [7.276, 9.647, 22.395], [2.028, 2.636, 22.413], [7.362, 7.692, 18.327], [2.029, 9.64, 22.4], [4.472, 6.133, 22.462], [2.169, 8.132, 18.402], [5.901, 2.636, 20.921], [9.716, 2.64, 22.459], [7.276, 2.643, 22.389], [0.656, 9.641, 20.929], [9.718, 6.143, 22.452], [4.0, 2.078, 13.521], [6.315, 4.449, 16.689], [9.077, 8.026, 17.063], [3.124, 2.383, 17.856], [4.878, 2.989, 16.983], [7.16, 0.934, 18.215], [2.028, 6.143, 22.411], [4.472, 2.631, 22.456], [0.658, 2.642, 20.938], [3.443, 6.041, 16.053], [1.492, 7.371, 16.42], [10.041, 4.39, 20.643], [4.658, 9.481, 17.022], [2.064, 7.888, 20.449], [1.105, 6.188, 18.685], [0.801, 4.339, 16.799], [0.784, 9.606, 18.756], [7.313, 7.89, 20.444], [10.15, 6.135, 16.955], [10.039, 7.892, 20.637], [6.112, 2.802, 18.751], [2.068, 4.393, 20.456], [8.571, 7.891, 22.026], [3.32, 0.883, 22.034], [6.204, 8.209, 14.592], [3.843, 7.553, 17.515], [7.314, 4.398, 20.44], [1.803, 0.864, 18.23], [4.471, 9.633, 22.459], [6.143, 2.328, 15.373], [9.717, 9.641, 22.452], [8.567, 0.891, 22.023], [7.311, 0.891, 20.437], [5.178, 9.932, 15.001], [8.816, 4.632, 16.564], [10.04, 0.894, 20.639], [4.785, 0.884, 20.638], [0.616, 1.408, 16.684], [3.867, 4.015, 15.445], [4.79, 4.387, 20.646], [3.32, 7.883, 22.035], [8.553, 2.523, 17.988], [7.532, 4.461, 18.287], [8.568, 4.39, 22.026], [5.624, 1.124, 13.877], [5.902, 9.637, 20.926], [0.8, 2.59, 18.908], [3.335, 9.882, 18.547], [8.784, 6.102, 18.534], [2.064, 0.896, 20.449], [4.788, 7.884, 20.644], [6.252, 6.128, 18.809], [7.278, 6.142, 22.405], [0.745, 3.019, 10.488], [0.659, 6.141, 20.934], [5.907, 6.137, 20.932], [3.323, 4.384, 22.039], [2.036, 4.153, 18.38], [2.64, 9.634, 16.125], [3.641, 7.192, 12.393], [2.393, 3.728, 12.256], [5.385, 0.904, 17.277], [6.359, 9.558, 18.797], [6.338, 8.228, 16.657], [9.959, 2.762, 16.68], [8.915, 6.861, 13.251], [3.625, 3.883, 13.602], [6.658, 2.676, 12.88], [3.746, 4.864, 17.733], [8.615, 4.856, 13.038], [2.461, 5.656, 14.206], [8.302, -0.016, 16.808], [7.53, 4.073, 14.749], [7.364, 6.231, 14.739]]}, "run_times": ["melt and quench of 2 cells with the learned potential PET-MAD, 64 runs (157 atoms): 2,881 to 5,072 s each on 4 vCPUs (AMD EPYC, Intel Xeon).", "r²SCAN relaxation, 128 runs (157 atoms): 194 to 1,286 s each on 16 vCPUs (AMD EPYC, Intel Xeon).", "HSE06 single point, 4 runs (157 atoms): 409 to 692 s each on 16 vCPUs (AMD EPYC)."]}